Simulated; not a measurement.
{"formula": "AgIn5S8", "space_group": "F-43m", "property": "point defect", "of": {"defect": "In on Ag's site"}, "method": {"name": "r²SCAN supercell at one k-point, searched from several starting structures in PBEsol, corrected for its size, and set against HSE06's band edges", "program": "VASP 6.6.1, with our DFT code for the band edges and the permittivity, and pydefect 0.10.1 for the correction"}, "notes": ["Only the nearest neighbours are listed, so longer bonds may be left out.", "The remaining notes are on the crystal's structure and ground state.", "r²SCAN puts Cu's and Ag's filled d levels too high, so such a compound's gap is typically 0.6 to 1.1 eV too narrow, and can close."], "caution": "Some of these results are doubtful; see the notes after them.", "values": {"host_band_gap_eV": 0.95, "stable_charges": [2, 1, 0], "further_charges_may_be_stable": true, "transition_levels": [{"charges": "+2/+1", "above_valence_band_eV": 0.9, "below_conduction_band_eV": 0.05, "kind": "shallow donor"}, {"charges": "+1/0", "above_valence_band_eV": 0.94, "below_conduction_band_eV": 0.01, "kind": "shallow donor"}], "formation_energy_with_fermi_level_at_valence_band_top_eV": {"+2": -2.96, "+1": -2.06, "0": -1.12}, "formation_energy_with_fermi_level_in_mid_gap_eV": -2.01, "growth_for_these_energies": {"favours_the_defect": "most", "chemical_potentials_from_elements_at_0_K_eV": {"In": -0.38, "Ag": -0.05}, "in_equilibrium_with": ["solid In₂S₃ from the Materials Project", "solid InS from the Materials Project"]}, "opposite_growth": {"chemical_potentials_from_elements_at_0_K_eV": {"In": -1.96, "Ag": -0.34}, "in_equilibrium_with": ["elemental S", "solid AgInS₂ from the Materials Project"], "adds_to_formation_energy_eV": 1.29}}, "structure": {"cell": {"a": 10.882}, "sites": [["Ag", "4a", 0, 0, 0], ["In", "4c", 0.25, 0.25, 0.25], ["In", "16e", 0.6309, 0.6309, 0.6309], ["S", "16e", 0.3839, 0.3839, 0.3839], ["S", "16e", 0.8676, 0.8676, 0.8676]], "relaxed_in": "r²SCAN", "starting_structure": "a calculated one from the Materials Project"}, "ground_state": {"method": "r²SCAN", "program": "our DFT code", "energy_above_hull_meV_per_atom": 0, "magnetic_order": "none"}, "notes_on_the_results": {"notes": ["Its formation energy is below zero at every Fermi level, so either the crystal takes up this defect in bulk, or a competing phase that would limit it isn't listed.", "Charges from +2 to 0 were calculated, in a supercell of 56 atoms whose images lie 10.9 Å apart. There, at one mean-value k-point, away from Γ, VASP relaxed ten defect structures with PBEsol, and then, with r²SCAN, the best at each charge that the defect held. A relaxation stops, often at its first step in the second functional, once it is predicted to gain under 4 meV more in the first or 8 meV in the second, and that gain is counted. One that runs out of steps may have up to 50 meV left. The size correction (after Kumagai and Oba) uses a static permittivity of 12.8, from our DFT code's perturbation theory with r²SCAN. That functional gives this crystal a direct gap of only 0.51 eV, so the permittivity is a rough one, from a coarse k-mesh that avoids the points of high symmetry.", "Aligned by the mean electrostatic potential, HSE06's valence-band top lies 0.45 eV below r²SCAN's, and its conduction-band bottom 0.08 eV above r²SCAN's, whose gap is 0.43 eV with the supercell's settings. Unless it is said below, a deep level stays put while those edges move, so its depth changes by that edge's shift.", "The level (+2/+1) is shallow: no deeper state of its electron was found by a search that began in PBEsol, and a hydrogen-like model with a calculated band mass of 0.14 free-electron masses binds it by roughly 0.046 eV. The level (+1/0) is shallow: no deeper state of its electron was found by a search that began in PBEsol, and a hydrogen-like model with a calculated band mass of 0.14 free-electron masses binds it by roughly 0.011 eV.", "At a charge of +2, it has 4 S at 2.45 Å, where Ag had 4 S at 2.50 Å.", "No run was made at a negative charge, since the search stops where PBEsol shows no level of the defect's own for more electrons, so such a state isn't ruled out.", "The remaining notes are on the crystal's structure and ground state.", "Learned potentials relaxed some other structures of this formula and put them higher, and DFT didn't calculate them, so one may still be lower."], "on_the_method": {"known_error": "This sort of defect wasn't checked systematically, but donors' levels deeper than 0.1 eV were 0.4 eV from measured ones on average, and anion vacancies' 0.6 eV; formation energies were 0.5 eV off for Schottky and Frenkel pairs, nearly all in halides, and a like calculation of neutral oxygen vacancies was 0.8 eV off."}}, "run_times": {"this_property": ["Our DFT code, r²SCAN single point (14 atoms, 3×3×3 k-mesh): 5 s on 4 vCPUs (AMD EPYC 9R45).", "Our DFT code, HSE06 single point with band energies (14 atoms, 4×4×4 k-mesh, bands at 1 k-point): 77 s on 16 vCPUs (Intel Xeon).", "Our DFT code, HSE06 single point (14 atoms, 4×4×4 k-mesh): 43 s on 16 vCPUs (Intel Xeon).", "Our DFT code, r²SCAN single point with band energies (14 atoms, 4×4×4 k-mesh, bands at 4 k-points): 20 s on 4 vCPUs (Intel Xeon).", "Our DFT code, r²SCAN DFPT permittivity and Born charges with their ground state (14 atoms, 3×3×3 k-mesh): 5.4 min on 4 vCPUs (Intel Xeon).", "Our DFT code, r²SCAN DFPT Γ-point phonons with their ground state (14 atoms, 3×3×3 k-mesh): 10 min on 16 vCPUs (Intel Xeon).", "pydefect, finite-size charge corrections, 6 runs: 2 s each on 4 vCPUs (Intel Xeon), summing to 12 s.", "Its runs, timed or not, include those on the perfect crystal, and any on an element, but not those behind its hull of competing phases."]}}